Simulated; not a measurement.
{"reaction": "Nb(NtBu)(NEt2)3 + SiH4 → Nb(NtBu)H(NEt2)2 + SiH3(NEt2)", "what": "Exchange of NEt2 in (tert-butylimido)tris(diethylamido)niobium (TBTDEN) with SiH4, giving the hydride and SiH3–NEt2, in the gas", "ligands": {"NtBu": "tert-butylimido", "NEt2": "diethylamido"}, "about": "Each species is calculated as one uncharged molecule in vacuum, in its lowest form found, whatever its form in a real solid, liquid or vapour. Molecules are chosen to fill series, and some have never been made.", "series": ["Exchange of NEt2 in Nb(NtBu)(NEt2)3 with a co-reactant, in the gas"], "method": {"program": "The DFT code, in Gaussian basis sets, with all electrons and scalar relativity (X2C).", "structures": "Shapes, conformers and spins were searched with the learned potential OrbMol-v2. The lowest few of each spin were then relaxed in PBE0-D3(BJ), which also gave the harmonic vibrations. That used x2c-TZVPPall on C and H, and the energies' basis on other atoms.", "energies": "Single points on those structures, each with a search for lower electronic states, in x2c-TZVPPall (quadruple zeta from K on) with added diffuse functions, and with no counterpoise correction. Open shells are unrestricted, and so is a singlet where that lowers it. Each species has the spin that is lowest in ωB97M-V, which is the main method. ωB97M(2) is a double hybrid.", "thermal_terms": "An ideal gas at 1 bar, of rigid rotors with PBE0-D3(BJ)'s unscaled harmonic vibrations. The entropy of modes under about 100 cm⁻¹ is damped by Grimme's formula. Only one conformer counts, so entropies and free energies of floppy molecules are rough. All the methods share these terms, and the spin–orbit shift.", "charges_and_bond_orders": "Intrinsic charges and spin populations come from the DFT code's own form of intrinsic atomic orbitals, and bond orders are Wiberg–Mayer indices in similar orbitals.", "spin_orbit_coupling": "Its shift is that of self-consistent two-component PBE0, in a triple-zeta basis with spin–orbit core potentials on heavy atoms. A light degenerate radical has its first-order lowering instead, and a free F, Cl or Br atom has its hydride's shift plus that lowering (an atom's from the DFT code's built-in PBE atom)."}, "check_against_measurements": "This reaction counts as unchecked, as the check had too few cases like it. On 30 measured exchange enthalpies (nearly all the mean, per ligand, of replacing all of a centre's halides, methyls or hydrides with HF or water), ωB97M-V is off by a mean of 5 kJ/mol (11%), and passes the marks that were set beforehand.", "check_of_the_search": "Of 139 random reactions that were searched again, with 2.5 times the effort and other random starts, 0 of 263 species and 2 of 32 saddles came out over 4 kJ/mol lower. The largest fall in a barrier was 41 kJ/mol (13%). The reaction enthalpies moved by a mean of 0.1 kJ/mol (0.04%). That leaves out 1 whose repeat hadn't ended.", "products_less_reactants": {"enthalpy_at_298_K_kJ_per_mol": {"ωB97M-V": 44.8, "PBE0-D3(BJ)": 50.4, "r²SCAN-D4": 51.4, "ωB97M(2)": 49.7}, "agreement": "The 4 values agree on its sign. They span 7 kJ/mol, or 15% of ωB97M-V's.", "its_parts_kJ_per_mol": {"ωB97M-V electronic energy": 44.8, "spin–orbit shift": 0.0, "PBE0-D3(BJ) zero-point energy": 3.7, "heating to 298 K": -3.6}, "PBE0-D3(BJ)_entropy_at_298_K_J_per_mol_K": 49, "ωB97M-V_Gibbs_energy_at_1_bar_kJ_per_mol": {"298 K": 30, "500 K": 18, "700 K": 6}, "D3(BJ)_dispersion's_part_of_PBE0's_value_kJ_per_mol": 20.6}, "barrier": {"path": "One step, in the reactant's spin, in which one molecule of silane passes a hydrogen to the centre and takes the ligand, through a four-membered ring. No other mechanism was searched, and one may be faster.", "search": "It's the lowest found in 128 tries with the learned potential OrbMol-v2, refined in ωB97M-V. It was followed downhill to both sides in ωB97M-V too.", "check_against_measurements": "This kind of step is unchecked, as the check had no such case. A check on 9 measured activation energies (of β-hydride elimination from alkyls of B, Al and Ga, and of the decay of SiH4, Si2H6 and GeH4) missed its marks, as only 5 gave a saddle in PBE0. With ωB97M-V added for such saddles, 9 of the same cases give one, and ωB97M-V is off by a mean of 10 kJ/mol (6.3%), and most on Si2H6, whose saddle lies under its products. Its changes between like molecules are 83% off, and too few are clear for a verdict.", "notes": ["PBE0-D3(BJ) gave no saddle here that could be followed down to both sides, so for this barrier the structures and vibrations of the saddle and the reactants are ωB97M-V's."], "from_the_separate_reactants_to_the_saddle_without_tunnelling": {"enthalpy_at_298_K_kJ_per_mol": {"ωB97M-V": 49.0, "PBE0-D3(BJ)": 41.6, "r²SCAN-D4": 47.6, "ωB97M(2)": 48.8}, "agreement": "The 4 values agree on its sign. They span 7 kJ/mol, or 15% of ωB97M-V's.", "its_parts_kJ_per_mol": {"ωB97M-V electronic energy": 43.6, "spin–orbit shift": 0.0, "ωB97M-V zero-point energy": 11.7, "heating to 298 K": -6.3}, "ωB97M-V_entropy_at_298_K_J_per_mol_K": -182, "ωB97M-V_Gibbs_energy_at_1_bar_kJ_per_mol": {"298 K": 103, "500 K": 139, "700 K": 174}, "D3(BJ)_dispersion's_part_of_PBE0's_value_kJ_per_mol": -33.6}, "saddle_in_ωB97M-V_with_PBE0's_charges_and_orders": {"imaginary_wavenumber_cm⁻¹": 243, "breaking": [{"bond": "Si–H", "length_Å": 1.633, "order": 0.57}, {"bond": "Nb–N", "length_Å": 2.255, "order": 0.45}], "forming": [{"bond": "Nb–H", "length_Å": 2.054, "order": 0.2}, {"bond": "N–Si", "length_Å": 1.964, "order": 0.48}], "moving_hydrogen's_intrinsic_charge_e": -0.25, "centre's_intrinsic_charge_e": 1.28, "atoms_Å": "Nb 0.000 0.000 0.000; C -1.560 0.251 -3.588; C -1.729 -0.844 -2.532; C -3.209 -1.019 -2.193; C -1.153 -2.167 -3.040; N -0.998 -0.451 -1.347; H -1.955 1.198 -3.222; H -0.506 0.390 -3.829; H -2.092 -0.018 -4.502; H -3.631 -0.088 -1.814; H -3.336 -1.791 -1.435; H -3.766 -1.312 -3.084; H -0.103 -2.048 -3.308; H -1.700 -2.506 -3.921; H -1.226 -2.931 -2.265; C -3.329 -0.256 1.292; C -2.270 -0.302 2.376; N -0.946 -0.737 1.910; C 0.079 -0.364 2.911; C -0.177 -0.788 4.356; H -3.516 -1.241 0.873; H -3.032 0.405 0.480; H -4.264 0.117 1.713; H -2.603 -0.974 3.176; H -2.167 0.694 2.822; H 0.208 0.726 2.897; H 1.031 -0.807 2.592; H -0.317 -1.862 4.445; H -1.052 -0.291 4.770; H 0.682 -0.502 4.964; C -2.372 3.420 0.817; C -1.534 2.708 -0.241; N -0.427 1.934 0.305; C 0.572 2.727 1.013; C 1.222 3.812 0.159; H -2.748 2.707 1.552; H -1.797 4.181 1.346; H -3.224 3.917 0.353; H -2.168 2.023 -0.803; H -1.168 3.445 -0.966; H 0.152 3.175 1.922; H 1.363 2.054 1.365; H 0.517 4.607 -0.086; H 1.593 3.384 -0.772; H 2.057 4.267 0.693; C 3.960 1.057 0.103; C 2.917 -0.038 0.308; N 1.868 -0.061 -0.704; C 2.308 -0.508 -2.020; C 2.621 -2.000 -2.084; H 3.484 2.036 0.059; H 4.513 0.910 -0.824; H 4.680 1.055 0.921; H 3.411 -1.014 0.382; H 2.455 0.117 1.292; H 1.516 -0.274 -2.729; H 3.185 0.066 -2.340; H 3.464 -2.268 -1.446; H 1.757 -2.581 -1.760; H 2.876 -2.293 -3.103; Si -0.727 -2.622 1.401; H 0.509 -1.889 0.626; H -1.169 -3.030 2.779; H 0.025 -3.896 1.093; H -1.872 -2.701 0.472"}}, "rates": {"method": "Transition-state theory for this one path, with no tunnelling or recrossing, for a free precursor molecule in 100 Pa of the co-reactant. It's capped where the step or its reverse would outrun the collisions of hard spheres 5 Å across. It's the forward rate alone, in the high-pressure limit, so a small molecule at a reactor's pressure can be far slower, and a surface far faster. The rates aren't checked against measurements, and an error of 10 kJ/mol changes one 8-fold at 300 °C. The methods share their entropies, whose error can be tenfold too, and isn't in the spread.", "200 °C": {"log10_of_the_rate_per_s": {"ωB97M-V": -4.8, "PBE0-D3(BJ)": -4.0, "r²SCAN-D4": -4.7, "ωB97M(2)": -4.8}, "spread_across_methods_in_powers_of_ten": 0.8, "in_ωB97M-V": {"set_by": "the saddle", "ΔH_kJ_per_mol": 49, "log10_of_the_prefactor_of_exp(−ΔH/RT)_per_s": 0.5}}, "300 °C": {"log10_of_the_rate_per_s": {"ωB97M-V": -3.8, "PBE0-D3(BJ)": -3.1, "r²SCAN-D4": -3.6, "ωB97M(2)": -3.7}, "spread_across_methods_in_powers_of_ten": 0.7, "in_ωB97M-V": {"set_by": "the saddle", "ΔH_kJ_per_mol": 49, "log10_of_the_prefactor_of_exp(−ΔH/RT)_per_s": 0.7}}, "400 °C": {"log10_of_the_rate_per_s": {"ωB97M-V": -3.0, "PBE0-D3(BJ)": -2.4, "r²SCAN-D4": -2.9, "ωB97M(2)": -3.0}, "spread_across_methods_in_powers_of_ten": 0.6, "in_ωB97M-V": {"set_by": "the saddle", "ΔH_kJ_per_mol": 49, "log10_of_the_prefactor_of_exp(−ΔH/RT)_per_s": 0.8}}}, "species": [{"species": "Nb(NtBu)(NEt2)3", "name": "(tert-butylimido)tris(diethylamido)niobium (TBTDEN)", "formula": "C16H39N4Nb", "spin": "singlet", "starts_relaxed": {"by the learned potential": 84, "by DFT, until clearly higher": 2}, "in_PBE0-D3(BJ)": {"bonds_to_the_centre": [{"ligand": "NtBu", "count": 1, "distances_Å": {"Nb–N": 1.756}, "bond_order": 2.06, "relaxed_force_constant_N_per_m": 684, "ligand's_intrinsic_charge_e": -0.38}, {"ligand": "NEt2", "count": 2, "distances_Å": {"Nb–N": 2.01}, "bond_order": 0.89, "relaxed_force_constant_N_per_m": 281, "ligand's_intrinsic_charge_e": -0.34}, {"ligand": "NEt2", "count": 1, "distances_Å": {"Nb–N": 1.999}, "bond_order": 0.92, "relaxed_force_constant_N_per_m": 300, "ligand's_intrinsic_charge_e": -0.31}], "angles_degrees": {"N–Nb–N": [107, 109, 111, 112]}, "centre's_charge_e": {"intrinsic": 1.34, "Bader": 2.4}, "dipole_moment_D": 1.06, "highest_filled_level_eV": -5.56, "orbital_gap_eV": 5.3, "zero_point_energy_kJ_per_mol": 1424.1, "entropy_at_298_K_J_per_mol_K": 792, "strongest_harmonic_infrared_bands_[cm⁻¹,km/mol]": [[1042, 164], [1317, 358], [3047, 241], [3122, 174], [3131, 310]], "atoms_Å": "Nb 0.000 0.000 0.000; C -3.038 -0.442 -2.545; C -1.797 -1.298 -2.291; C -2.213 -2.700 -1.848; C -0.970 -1.385 -3.575; N -1.001 -0.699 -1.261; H -3.644 -0.365 -1.641; H -2.750 0.565 -2.849; H -3.653 -0.880 -3.335; H -2.800 -2.650 -0.929; H -1.331 -3.312 -1.654; H -2.815 -3.189 -2.618; H -0.642 -0.390 -3.880; H -1.559 -1.821 -4.385; H -0.085 -2.003 -3.419; C -3.060 -0.617 1.594; C -1.850 -1.315 2.183; N -0.602 -0.693 1.788; C 0.426 -0.762 2.806; C 0.957 -2.163 3.068; H -3.014 -0.627 0.505; H -3.099 0.424 1.920; H -3.983 -1.114 1.903; H -1.874 -2.378 1.906; H -1.924 -1.285 3.279; H 0.044 -0.331 3.745; H 1.271 -0.124 2.514; H 1.378 -2.579 2.151; H 0.161 -2.827 3.409; H 1.736 -2.149 3.833; C -2.407 3.020 -0.733; C -0.962 2.733 -1.111; N -0.234 1.984 -0.106; C 0.141 2.742 1.072; C 1.229 3.780 0.836; H -2.945 2.084 -0.570; H -2.478 3.615 0.179; H -2.911 3.574 -1.529; H -0.941 2.158 -2.038; H -0.447 3.678 -1.328; H -0.738 3.230 1.518; H 0.487 2.041 1.844; H 0.905 4.547 0.131; H 2.128 3.313 0.430; H 1.490 4.281 1.770; C 3.725 1.109 -0.741; C 2.913 0.281 0.243; N 1.888 -0.544 -0.366; C 2.371 -1.565 -1.273; C 3.242 -2.623 -0.612; H 3.062 1.724 -1.353; H 4.316 0.479 -1.406; H 4.417 1.766 -0.209; H 3.589 -0.327 0.861; H 2.430 0.971 0.948; H 1.499 -2.046 -1.715; H 2.927 -1.114 -2.107; H 4.164 -2.203 -0.206; H 2.704 -3.109 0.204; H 3.523 -3.387 -1.340"}}, {"species": "SiH4", "name": "silane", "formula": "H4Si", "smiles": "[SiH4]", "spin": "singlet"}, {"species": "Nb(NtBu)H(NEt2)2", "name": "(tert-butylimido)bis(diethylamido)hydridoniobium", "formula": "C12H30N3Nb", "spin": "singlet", "starts_relaxed": {"by the learned potential": 48, "by DFT, until clearly higher": 2}, "in_PBE0-D3(BJ)": {"bonds_to_the_centre": [{"ligand": "NtBu", "count": 1, "distances_Å": {"Nb–N": 1.752}, "bond_order": 2.08, "relaxed_force_constant_N_per_m": 691, "ligand's_intrinsic_charge_e": -0.35}, {"ligand": "H", "count": 1, "distances_Å": {"Nb–H": 1.801}, "bond_order": 0.79, "relaxed_force_constant_N_per_m": 167, "ligand's_intrinsic_charge_e": -0.33}, {"ligand": "NEt2", "count": 1, "distances_Å": {"Nb–N": 1.987}, "bond_order": 1.0, "relaxed_force_constant_N_per_m": 314, "ligand's_intrinsic_charge_e": -0.26}, {"ligand": "NEt2", "count": 1, "distances_Å": {"Nb–N": 1.976}, "bond_order": 0.98, "relaxed_force_constant_N_per_m": 313, "ligand's_intrinsic_charge_e": -0.25}], "angles_degrees": {"H–Nb–N": [102, 106, 108], "N–Nb–N": [109, 113, 118]}, "centre's_charge_e": {"intrinsic": 1.19, "Bader": 2.26}, "dipole_moment_D": 2.55, "highest_filled_level_eV": -6.25, "orbital_gap_eV": 5.73, "zero_point_energy_kJ_per_mol": 1077.9, "entropy_at_298_K_J_per_mol_K": 657, "strongest_harmonic_infrared_bands_[cm⁻¹,km/mol]": [[1315, 369], [1723, 239], [3045, 103], [3125, 158], [3132, 140]], "atoms_Å": "Nb 0.000 0.000 0.000; C -3.645 -1.069 -0.906; C -2.374 -1.918 -0.901; C -2.546 -3.098 0.055; C -2.091 -2.431 -2.313; N -1.268 -1.113 -0.472; H -3.869 -0.714 0.102; H -3.517 -0.204 -1.558; H -4.498 -1.651 -1.262; H -2.728 -2.742 1.070; H -1.650 -3.718 0.065; H -3.393 -3.716 -0.251; H -1.949 -1.592 -2.995; H -2.921 -3.043 -2.675; H -1.183 -3.036 -2.323; H 0.068 1.106 -1.420; C 0.436 3.193 2.314; C 0.255 1.694 2.500; N -0.645 1.099 1.525; C -2.051 1.253 1.870; C -2.535 0.216 2.870; H 0.871 3.405 1.336; H -0.517 3.719 2.374; H 1.094 3.602 3.084; H 1.232 1.204 2.441; H -0.110 1.489 3.515; H -2.220 2.261 2.268; H -2.647 1.184 0.959; H -1.966 0.257 3.801; H -2.422 -0.785 2.449; H -3.588 0.373 3.114; C 3.751 0.325 -0.763; C 2.717 0.204 0.345; N 1.763 -0.876 0.174; C 2.342 -2.196 0.218; C 1.304 -3.293 0.212; H 3.257 0.426 -1.730; H 4.403 -0.548 -0.796; H 4.381 1.202 -0.600; H 3.219 0.122 1.321; H 2.166 1.164 0.377; H 3.022 -2.341 -0.631; H 2.964 -2.281 1.123; H 0.632 -3.200 1.067; H 0.696 -3.242 -0.692; H 1.787 -4.270 0.252"}}, {"species": "SiH3(NEt2)", "name": "(diethylamino)silane", "formula": "C4H13NSi", "spin": "singlet", "starts_relaxed": {"by the learned potential": 32, "by DFT, until clearly higher": 3}, "in_PBE0-D3(BJ)": {"bonds_to_the_centre": [{"ligand": "H", "count": 2, "distances_Å": {"Si–H": 1.486}, "bond_order": 0.94, "relaxed_force_constant_N_per_m": 279, "ligand's_intrinsic_charge_e": -0.14}, {"ligand": "H", "count": 1, "distances_Å": {"Si–H": 1.497}, "bond_order": 0.89, "relaxed_force_constant_N_per_m": 264, "ligand's_intrinsic_charge_e": -0.17}, {"ligand": "NEt2", "count": 1, "distances_Å": {"Si–N": 1.716}, "bond_order": 0.9, "relaxed_force_constant_N_per_m": 422, "ligand's_intrinsic_charge_e": -0.33}], "angles_degrees": {"H–Si–H": [107, 111], "H–Si–N": [108, 116]}, "centre's_charge_e": {"intrinsic": 0.78, "Bader": 2.83}, "dipole_moment_D": 1.19, "highest_filled_level_eV": -6.34, "orbital_gap_eV": 6.12, "zero_point_energy_kJ_per_mol": 431.2, "entropy_at_298_K_J_per_mol_K": 389, "strongest_harmonic_infrared_bands_[cm⁻¹,km/mol]": [[972, 349], [1232, 136], [2149, 175], [2213, 217], [3125, 86]], "atoms_Å": "Si 0.000 0.000 0.000; H 1.128 -0.502 -0.828; H -1.266 -0.701 -0.338; H -0.195 1.442 -0.351; C 2.005 1.199 2.777; C 1.722 -0.152 2.136; N 0.367 -0.321 1.645; C -0.693 -0.312 2.636; C -0.598 -1.451 3.636; H 1.388 1.362 3.662; H 1.808 2.013 2.076; H 3.050 1.262 3.088; H 2.402 -0.301 1.293; H 1.956 -0.949 2.850; H -0.728 0.644 3.178; H -1.646 -0.389 2.105; H -1.461 -1.437 4.306; H -0.575 -2.414 3.122; H 0.296 -1.376 4.257"}}], "run_times": ["search over shapes, conformers and spins, with the learned potential OrbMol-v2, 4 runs (5 to 60 atoms): 10 to 2,487 s each on 4 vCPUs (AMD EPYC).", "PBE0-D3(BJ) relaxations and vibrations, in the DFT code (60 atoms): 1,360 s on 32 vCPUs (AMD EPYC).", "single points in four functionals, with PBE0's charges and bond orders, in the DFT code, 3 runs (60 to 65 atoms): 353 to 890 s each on 32 vCPUs (AMD EPYC, Intel Xeon).", "PBE0-D3(BJ) relaxations and vibrations, in the DFT code (5 atoms): 10 s on 4 vCPUs (AMD EPYC).", "single points in four functionals, with PBE0's charges and bond orders, in the DFT code, 2 runs (5 atoms): 12 s each on 4 vCPUs (AMD EPYC).", "PBE0-D3(BJ) relaxations and vibrations, in the DFT code (46 atoms): 1,166 s on 16 vCPUs (AMD EPYC).", "single points in four functionals, with PBE0's charges and bond orders, in the DFT code (46 atoms): 423 s on 16 vCPUs (AMD EPYC).", "PBE0-D3(BJ) relaxations and vibrations, in the DFT code (19 atoms): 48 s on 8 vCPUs (AMD EPYC).", "single points in four functionals, with PBE0's charges and bond orders, in the DFT code (19 atoms): 47 s on 8 vCPUs (AMD EPYC).", "PBE0 single points without and with spin–orbit coupling, in the DFT code, 3 runs (46 to 60 atoms): 65 to 134 s each on 16 vCPUs (AMD EPYC, Intel Xeon).", "PBE0 single points without and with spin–orbit coupling, in the DFT code, 3 runs (5 to 19 atoms): 2 to 10 s each on 4 vCPUs (AMD EPYC).", "search for the saddle point, with the learned potential OrbMol-v2, 2 runs (65 atoms): 6,841 to 18,272 s each on 4 vCPUs (AMD EPYC).", "PBE0-D3(BJ) saddle search and vibrations, in the DFT code (65 atoms): 2,947 s on 32 vCPUs (Intel Xeon).", "ωB97M-V saddle search, relaxations and vibrations, in the DFT code (65 atoms): 411 s on one H100.", "PBE0 single points without and with spin–orbit coupling, in the DFT code (65 atoms): 110 s on 32 vCPUs (Intel Xeon)."]}